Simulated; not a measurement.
{"material": "amorphous Ba₂P₂O₇ on 4H-SiC", "family": "amorphous insulators on GaN and silicon carbide", "design": {"channel": "4H-SiC", "host": "P", "guest": "Ba", "share": 0.5, "nitrogen": 0}, "what": "one cell of amorphous Ba₂P₂O₇", "formula": "Ba18O63P18", "method": "Quenched from the melt with the learned potential PET-MAD, which also gave the vibrations, and relaxed with its cell in r²SCAN (our DFT code). The gap with vibrations is from one snapshot, so its difference from the gap at rest is noisy. A gap is at Γ. It passes over one filled level for every 20 anions, and up to as many empty ones that are spread over fewer than ten atoms. The optical permittivity is from r²SCAN in VASP.", "check_against_measurements": {"summary": "Barriers for holes were compared with 18 photoemission values from three groups, mostly of simple oxides on GaN. A change of insulator within one group's values was 0.63 eV off, against 1.03 eV for predicting no change, but among the metal oxides alone it was hardly better than predicting no change. Barriers for electrons failed the same check (1.6 eV off, no better than no change), and oxynitrides, the interface's own dipole and the other properties are unchecked.", "properties": {"barrier for holes": {"bar": "missed, with an error in a change of 0.63 eV, where 0.5 was allowed and predicting no change gives 1.03", "least_change_taken_as_resolved": "0.65 eV"}}, "failed": {"barrier for electrons": "an error in a change of 1.63 eV, against a bar of 0.50 and 1.60 for predicting no change"}}, "known_limit": "Against 12 measured cases on GaN and SiC, ten of this method's conduction edges were within about 0.8 eV, as often high as low. MgO's was about 3 eV too low, and that of an oxide of Al and Ti 1.5 eV too high. So a change in the barrier for electrons between insulators was no better than predicting none.", "caveats": ["By our own rule, a cell is partly crystallised if its cations' strongest Bragg peak is over half a perfect crystal's. Glassy ones have 0.15 to 0.4 of it, and some lie between.", "The hybrid's gaps of these glasses can miss those of real films by about 2 eV either way. Silica's is 9.9 eV against a measured 8.9 (Afanas'ev and Stesmans, 2000), and MgO's barriers on GaN are 2.3 eV for holes and 0.1 for electrons, against a measured 1.2 and 2.8 (Supardan and colleagues, 2019)."], "quench_ps": 14.7, "partly_crystallised": false, "density_g_cm3": 3.903, "optical_permittivity_zz": 2.549, "gap_ev": {"r2scan": 4.758, "hse06": 5.824, "dielectric_dependent_pbe0": 7.948, "dielectric_dependent_pbe0_with_vibrations": 7.733}, "cations": {"Ba": {"anions_around": 7.167, "median_bond_angstrom": 2.783}, "P": {"anions_around": 4.0, "median_bond_angstrom": 1.523}}, "largest_force_left_ev_angstrom": 0.042, "structure_from_learned_potential": {"lattice_angstrom": [[12.026, 0.0, 0.0], [0.0, 12.026, 0.0], [0.0, 0.0, 12.026]], "sites_fractional": [["Ba", 0.9998, 0.0291, 0.2359], ["O", 0.9669, 0.7037, 0.6895], ["O", 0.2629, 0.3145, 0.5623], ["P", 0.4953, 0.0528, 0.6257], ["Ba", 0.9472, 0.3528, 0.2398], ["P", 0.9132, 0.2714, 0.4928], ["P", 0.8803, 0.7026, 0.5922], ["Ba", 0.3519, 0.2993, 0.3825], ["O", 0.3626, 0.1765, 0.1805], ["O", 0.756, 0.4646, 0.3187], ["O", 0.1914, 0.6993, 0.3515], ["P", 0.1026, 0.6819, 0.7178], ["O", 0.3781, 0.0844, 0.6631], ["O", 0.9037, 0.6195, 0.5023], ["O", 0.8227, 0.02, 0.5225], ["P", 0.6878, 0.946, 0.1934], ["P", 0.8826, 0.9449, 0.6021], ["O", 0.1509, 0.8913, 0.9882], ["Ba", 0.1069, 0.4357, 0.6088], ["P", 0.9559, 0.2537, 0.9834], ["O", 0.5667, 0.1584, 0.6103], ["O", 0.158, 0.0982, 0.8446], ["O", 0.9558, 0.3872, 0.4569], ["O", 0.9263, 0.9023, 0.0743], ["P", 0.1325, 0.791, 0.294], ["Ba", 0.3603, 0.7074, 0.4883], ["O", 0.4893, 0.559, 0.6119], ["O", 0.6964, 0.2928, 0.2154], ["P", 0.6357, 0.4689, 0.8452], ["Ba", 0.6961, 0.4875, 0.5398], ["Ba", 0.9805, 0.9575, 0.8668], ["O", 0.766, 0.6857, 0.6419], ["O", 0.7456, 0.5108, 0.8856], ["O", 0.5364, 0.1651, 0.8581], ["Ba", 0.5433, 0.2396, 0.0653], ["Ba", 0.7936, 0.7096, 0.3221], ["O", 0.1319, 0.7875, 0.7782], ["Ba", 0.4375, 0.8716, 0.157], ["O", 0.5132, 0.9723, 0.5332], ["O", 0.5741, 0.5862, 0.8033], ["Ba", 0.3557, 0.5448, 0.0015], ["O", 0.1961, 0.8191, 0.1775], ["O", 0.5413, 0.9882, 0.7388], ["O", 0.4804, 0.9747, 0.9369], ["O", 0.7197, 0.8826, 0.0777], ["P", 0.185, 0.2049, 0.9054], ["P", 0.461, 0.5996, 0.7284], ["O", 0.9743, 0.1837, 0.087], ["O", 0.4673, 0.6377, 0.1778], ["O", 0.6036, 0.0355, 0.1639], ["O", 0.9801, 0.2351, 0.5958], ["O", 0.2625, 0.0774, 0.4071], ["P", 0.2712, 0.2485, 0.1299], ["O", 0.6443, 0.3946, 0.7412], ["O", 0.373, 0.5287, 0.7838], ["P", 0.1864, 0.7849, 0.0449], ["Ba", 0.4235, 0.3119, 0.7124], ["O", 0.0917, 0.5782, 0.79], ["O", 0.8376, 0.7109, 0.1168], ["O", 0.2654, 0.2797, 0.8483], ["O", 0.3243, 0.3511, 0.0776], ["O", 0.3088, 0.7626, 0.0116], ["O", 0.9199, 0.3706, 0.0152], ["O", 0.5936, 0.3453, 0.3903], ["O", 0.0773, 0.2785, 0.925], ["O", 0.5791, 0.6208, 0.3593], ["P", 0.4992, 0.5661, 0.2774], ["O", 0.9237, 0.1944, 0.3891], ["Ba", 0.31, 0.8999, 0.8114], ["Ba", 0.9387, 0.5811, 0.9482], ["O", 0.5552, 0.4203, 0.93], ["Ba", 0.7596, 0.1829, 0.7269], ["O", 0.1647, 0.6578, 0.6114], ["Ba", 0.1669, 0.1169, 0.6038], ["O", 0.1543, 0.91, 0.3539], ["O", 0.0095, 0.7895, 0.2772], ["O", 0.8863, 0.8231, 0.5366], ["P", 0.6584, 0.3886, 0.2891], ["O", 0.7912, 0.9916, 0.2499], ["O", 0.4003, 0.514, 0.3362], ["P", 0.5609, 0.0411, 0.8648], ["O", 0.4402, 0.7249, 0.7334], ["O", 0.1766, 0.2746, 0.2092], ["O", 0.5693, 0.4606, 0.2181], ["O", 0.8164, 0.9281, 0.7091], ["O", 0.8332, 0.7901, 0.9271], ["O", 0.2597, 0.9088, 0.5352], ["O", 0.2235, 0.1711, 0.0276], ["Ba", 0.6646, 0.8013, 0.7945], ["O", 0.1169, 0.6812, 0.0367], ["O", 0.7887, 0.2785, 0.5272], ["Ba", 0.6776, 0.119, 0.4061], ["O", 0.3623, 0.8939, 0.3528], ["O", 0.6349, 0.8549, 0.2639], ["P", 0.2709, 0.9521, 0.4173], ["O", 0.8907, 0.1936, 0.8944], ["O", 0.0009, 0.9746, 0.6314], ["P", 0.8357, 0.8189, 0.0513], ["O", 0.6824, 0.0182, 0.8841]]}, "structure_after_r2scan": {"lattice_angstrom": [[12.01, -0.401, 0.201], [-0.401, 11.566, -0.264], [0.201, -0.264, 12.389]], "sites_fractional": [["Ba", 0.0111, 0.0516, 0.2426], ["O", 0.0064, 0.7293, 0.5908], ["O", 0.2803, 0.2984, 0.5786], ["P", 0.5057, 0.0284, 0.6331], ["Ba", 0.9323, 0.3891, 0.2476], ["P", 0.9291, 0.2896, 0.4925], ["P", 0.8766, 0.7117, 0.5883], ["Ba", 0.3488, 0.2977, 0.3869], ["O", 0.3655, 0.1014, 0.1467], ["O", 0.7455, 0.4862, 0.3307], ["O", 0.2067, 0.7008, 0.3202], ["P", 0.1054, 0.7115, 0.6753], ["O", 0.3836, 0.0474, 0.6605], ["O", 0.8444, 0.6332, 0.4935], ["O", 0.8022, 0.0432, 0.556], ["P", 0.6922, 0.952, 0.1915], ["P", 0.8587, 0.9599, 0.6218], ["O", 0.1192, 0.8029, 0.9538], ["Ba", 0.1397, 0.4367, 0.6245], ["P", 0.9581, 0.2647, 0.9961], ["O", 0.5728, 0.1452, 0.6181], ["O", 0.1617, 0.1292, 0.8339], ["O", 0.9897, 0.4042, 0.4572], ["O", 0.9476, 0.9288, 0.0724], ["P", 0.1362, 0.7848, 0.2737], ["Ba", 0.3809, 0.7266, 0.4832], ["O", 0.4728, 0.5412, 0.6145], ["O", 0.7026, 0.3029, 0.2233], ["P", 0.6221, 0.4741, 0.8483], ["Ba", 0.6822, 0.4865, 0.5514], ["Ba", 0.9948, 0.9642, 0.8587], ["O", 0.8199, 0.6785, 0.6933], ["O", 0.7211, 0.5406, 0.8967], ["O", 0.4356, 0.1073, 0.8799], ["Ba", 0.5592, 0.2335, 0.0673], ["Ba", 0.7797, 0.7295, 0.3179], ["O", 0.1325, 0.8306, 0.7268], ["Ba", 0.4312, 0.8731, 0.1466], ["O", 0.53, 0.936, 0.5491], ["O", 0.5558, 0.5793, 0.7988], ["Ba", 0.3432, 0.507, 0.0104], ["O", 0.1755, 0.8057, 0.1482], ["O", 0.55, 0.9809, 0.7481], ["O", 0.5235, 0.9289, 0.9358], ["O", 0.7397, 0.9132, 0.0724], ["P", 0.1913, 0.2211, 0.9202], ["P", 0.4436, 0.5907, 0.7269], ["O", 0.9633, 0.2092, 0.1046], ["O", 0.461, 0.6237, 0.1723], ["O", 0.6196, 0.0516, 0.1774], ["O", 0.993, 0.2433, 0.5853], ["O", 0.2712, 0.0848, 0.4074], ["P", 0.2852, 0.1951, 0.1343], ["O", 0.6491, 0.3933, 0.7504], ["O", 0.3499, 0.5219, 0.7842], ["P", 0.1802, 0.7354, 0.0321], ["Ba", 0.4215, 0.2875, 0.7262], ["O", 0.0558, 0.6208, 0.7518], ["O", 0.8429, 0.733, 0.1147], ["O", 0.2816, 0.3101, 0.8908], ["O", 0.3505, 0.3105, 0.1145], ["O", 0.306, 0.7421, 0.0017], ["O", 0.9142, 0.3844, 0.0117], ["O", 0.5883, 0.3436, 0.3938], ["O", 0.0892, 0.2957, 0.9559], ["O", 0.5645, 0.6385, 0.3524], ["P", 0.489, 0.5671, 0.2748], ["O", 0.9188, 0.209, 0.3881], ["Ba", 0.3149, 0.8818, 0.8259], ["Ba", 0.9357, 0.5968, 0.9318], ["O", 0.5391, 0.4127, 0.9255], ["Ba", 0.7774, 0.2003, 0.7312], ["O", 0.199, 0.6632, 0.606], ["Ba", 0.1733, 0.0945, 0.6045], ["O", 0.1734, 0.9171, 0.3145], ["O", 0.0119, 0.7763, 0.2838], ["O", 0.8383, 0.8354, 0.5552], ["P", 0.6531, 0.3963, 0.2965], ["O", 0.7911, 0.9818, 0.2647], ["O", 0.3886, 0.5132, 0.3361], ["P", 0.5385, 0.0388, 0.8709], ["O", 0.4379, 0.7218, 0.73], ["O", 0.1957, 0.2066, 0.222], ["O", 0.5639, 0.456, 0.2275], ["O", 0.803, 0.9496, 0.7342], ["O", 0.8456, 0.8075, 0.9303], ["O", 0.2424, 0.8981, 0.5024], ["O", 0.2172, 0.1534, 0.0238], ["Ba", 0.666, 0.7903, 0.8193], ["O", 0.134, 0.6113, 0.045], ["O", 0.8069, 0.3067, 0.5346], ["Ba", 0.6883, 0.1281, 0.4134], ["O", 0.3803, 0.909, 0.3458], ["O", 0.6248, 0.8459, 0.2312], ["P", 0.2755, 0.9545, 0.3976], ["O", 0.9097, 0.1876, 0.9051], ["O", 0.982, 0.9833, 0.6345], ["P", 0.8506, 0.8419, 0.0515], ["O", 0.6442, 0.1142, 0.8916]]}, "run_times": ["r²SCAN and HSE06 on the channel's crystal in our DFT code (8 atoms): 8 s on 16 vCPUs (Intel Xeon).", "melt, quench and vibrations of the glass with PET-MAD, 6 runs (99 atoms): 2,011 to 3,198 s each on 4 vCPUs (AMD EPYC).", "r²SCAN relaxation of the glass in our DFT code, 6 runs (99 atoms): 375 to 637 s each on 16 vCPUs (AMD EPYC, Intel Xeon).", "levels of the glass in our DFT code, once with HSE06 and twice with dielectric-dependent PBE0, 6 runs (99 atoms): 224 to 666 s each on 16 vCPUs (AMD EPYC, Intel Xeon).", "melt and quench of the insulator on the channel with PET-MAD, 10 runs (279 atoms): 1,314 to 1,644 s each on 16 vCPUs (AMD EPYC).", "r²SCAN relaxation of the stack in our DFT code, 10 runs (375 atoms): 294 to 731 s each on 16 vCPUs (Intel Xeon)."]}